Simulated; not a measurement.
{"formula": "NiNbO4", "space_group": "P2/c", "property": "band gap", "method": {"name": "HSE06, without phonons or spin–orbit coupling", "program": "dft", "known_error": "In our tests on 44 magnetic insulators of 3d metals, HSE06 missed the measured gap, mostly an edge of absorption, by 0.7 eV on average, and was usually too wide."}, "notes": ["The least direct gap is taken within one spin.", "HSE06's band edges were sought on its k-mesh, at points where the ground state's bands lie at or near their edges, and where its own levels pointed to a narrower gap. So a place that symmetry doesn't fix is usually taken from those bands, and is only rough.", "HSE06 can hold up moments and open a false gap in a compound that is really a metal, as many with one d electron or a mixed valence are.", "Coordinates of k are in the reciprocal axes of the conventional cell.", "The remaining notes are on the crystal's structure and ground state.", "r²SCAN+U can choose the wrong magnetic order, or give one to a crystal that really has none."], "values": {"band_gap_eV": 1.48, "gap_type": "indirect", "valence_top_at": "near k = (0.3, 0, 0.16)", "conduction_bottom_at": "near k = (0.12, 0, −0.17)", "least_direct_gap_eV": 1.8, "least_direct_gap_at": "near k = (0.24, 0.1, −0.31)", "sizes_of_the_largest_moments_within_atomic_spheres_μB": {"Ni": 0.93}}, "structure": {"cell": {"a": 4.539, "b": 5.45, "c": 5.043, "beta": 94.22}, "sites": [["Ni", "2e", 0, 0.1501, 0.25], ["Nb", "2f", 0.5, 0.6889, 0.25], ["O", "4g", 0.231, 0.1024, 0.9116], ["O", "4g", 0.2686, 0.3867, 0.4145]], "relaxed_in": "r²SCAN+U (U = 2.4 eV on Ni)", "starting_structure": "a calculated one from the Alexandria database"}, "ground_state": {"method": "r²SCAN+U", "program": "dft", "energy_above_hull_meV_per_atom": 109, "band_gap_eV": 0.19, "magnetic_order": "ferromagnetic"}, "notes_on_the_results": {"notes": ["Both edges belong to the majority spin."]}, "run_times": {"this_property": ["HSE06 single point with band energies, 5 runs (12 atoms, 60 k-points, spin-polarised): from 33 s (bands at 9 k-points) to 39 s (bands at 15 k-points) on 16 vCPUs (AMD EPYC), summing to 3.0 min."]}}